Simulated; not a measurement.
{"stack_from_the_bottom_up": "Mo(110) | 2 atomic planes of TiN(001) | Mo(110)", "subject": "The electrical resistance and the adhesion of a thin crystalline layer between two conductors, as at the floor of a via in a chip's wiring.", "series": ["Conductors on both sides of 2 atomic planes of TiN(001) (what changes is the conductor, and with it the match of the lattices)", "Films of TiN(001) between two crystals of Mo(110) (what changes is the film's thickness)"], "method": {"structure": "Plane-wave PAW r²SCAN in our DFT code, at 0 K, with a smooth cutoff centred on 510 eV and no spin–orbit coupling. The slab has 88 atoms and 47 Å², with vacuum beyond it and a dipole correction. Its crystals share one plane lattice, at which each bulk was relaxed along the normal. Each lead's outer planes keep that bulk's spacing, and the upper ones move as one block. The rest was relaxed with 18 k-points in the plane and 0.2 eV of Gaussian smearing, without spin.", "search": "The learned potentials PET-MAD-XS and PET-MAD proposed forms, in 540 relaxations and short anneals. Those varied each crystal's translation and twin, and the number of each lead's atoms at its face (by whole formula units), which come from or go to its bulk. 2 of 2 independent searches ended within 0.01 J/m² of PET-MAD's lowest. r²SCAN relaxed 7 forms, and the lowest that kept both leads' crystals whole is given. The faces, their terminations and orientation, and the repeat were chosen, and not searched. The interfaces were kept sharp, so mixing and reaction weren't tried.", "resistance": "Landauer transmission at zero bias between two semi-infinite perfect crystals, from plane-wave PAW DFT in our DFT code, in r²SCAN, PBEsol and LAK (the meta-GGA of Lebeda, Aschebrock and Kümmel), all on one structure. The junction's potential comes from a slab of 158 atoms, with about 15 Å or more of each crystal, k-points that span 38 Å or more, a Gaussian smearing of 0.1 eV and no search for lower electronic states. Each crystal's potential comes from a bulk run of its own. The plane waves fade out smoothly around 510 eV in r²SCAN, 480 eV in PBEsol and 570 eV in LAK. The conductance per area, G, is averaged over the electrons' energies at 300 K, with the atoms at rest, and is summed over 112 inequivalent k-points in r²SCAN, on a fixed mesh of 22×10. With G₁ and G₂ the perfect crystals' ballistic conductances, the specific resistance is 1/G − (1/G₁ + 1/G₂)/2, a formula that takes the arriving electrons' directions to be randomised. 1 fΩ m² is 10⁻¹⁵ Ω m².", "adhesion": "The work of adhesion parts two materials. A bare lead is left with a perfect, pure face, for which any atoms come from or go to its bulk, and a film stays on its other side. The stack has the same layers from both ends, so only its upper side was parted. Each half keeps the stack's plane lattice, and was shaken and relaxed by r²SCAN, with no search for reconstructions. The energies are single points with 36 k-points and 0.15 eV of smearing, extrapolated to none, each with a search for lower electronic states, which tries other magnetic orders in r²SCAN only. PBEsol and RPBE use r²SCAN's structures, scaled evenly to their own mean volume of the two leads."}, "checks_and_errors": {"resistance": "This method missed its lab check. On sharp joins of 27 pairs of elemental metals, the main method differed from the resistances measured in cold, mostly sputtered multilayers by a factor of 1.8 on average, with 16 too high, and several off by over threefold. A magnet counted by a quarter of the sum of its two spins' resistances. Without the 4 pairs that mix most in those samples the mean factor was 1.6. Where two pairs' measurements differ by over 75%, it ordered them rightly 83% of the time. Through a layer of h-BN it was many orders of magnitude under the one measurement, whose transferred sheet may not have been in clean contact. We found no usable measurement for a conducting liner, a residue or a compound's join. As a second code, SIESTA with TBtrans repeated 88 of our smaller junctions in PBEsol, on the same structures and by the same formula. Of those, 53 had a liner or residue, and 81 were drawn at random. It gave no result on 2 more. It hadn't finished 2 more. Our DFT code's whole resistance differed from SIESTA's by a median 1.9%, and by at most 17%.", "adhesion": "Works of adhesion missed our lab check, on 12 similar pairs, nearly all with Cu. Clean cells at 0 K differed from the measurements, most of which were made hot, by 99% of their size on average (10 too high).", "our_tests_of_these_stacks": "In 12 stacks, longer leads with refined k-points moved the resistance by under 4%, but by 9% through graphene. In eight, denser k-points moved the work by under 1%. Relaxing 4 Å more of each lead moved the work by up to 3%, and the resistance by up to 4% in six joins and by 5, 9 and 21% through three crystalline films. In 11 such stacks drawn at random, a search of twice the effort from another seed found a form over 0.01 J/m² lower once, by 0.08 J/m². The match matters more: Mo(001) | TiN(001) | Mo(001) had about three times the resistance and twice the adhesion with Mo[100] along TiN[110], atom for atom, as with their cube axes aligned, at 8:9 cells.", "limits": "The film has no vacancies or grain boundaries, and its atoms are at rest, so it lacks a real film's own resistivity, and its resistance needn't rise with its thickness. A real liner is often amorphous, off its formula or oxidised. A small repeat has no widely spaced misfit dislocations, and fixes the crystals' orientation and strain."}, "layers_in_r²SCAN": {"lower Mo": {"crystal": "bcc", "surface_cells": 7, "principal_strains_in_the_plane_percent": [-2.0, -2.5], "strain_along_the_normal_percent": 2.1}, "TiN": {"crystal": "rock salt", "surface_cells": 5, "principal_strains_in_the_plane_percent": [2.6, 2.1], "height_from_its_lowest_atom_to_its_highest_A": 2.91, "mean_and_largest_distance_of_an_atom_from_its_crystal's_site_A": [0.25, 0.41], "least_angle_between_its_closest_rows_of_metal_atoms_and_those_of_the_crystal_below_deg": 9}, "upper Mo": {"crystal": "bcc", "surface_cells": 7, "principal_strains_in_the_plane_percent": [-2.0, -2.5], "strain_along_the_normal_percent": 2.1, "least_angle_between_its_closest_rows_of_metal_atoms_and_those_of_the_crystal_below_deg": 9}, "atoms_added_to_the_lower_and_the_upper_lead's_perfect_face": [-1, -1]}, "resistance": {"by_method": {"r²SCAN": {"specific_resistance_fOhm_m2": 1.5, "conductance_per_fOhm_m2": 0.4298, "perfect_crystal's_ballistic_conductance_per_fOhm_m2": 1.21, "percent_of_channels_reflected": 64.6, "change_in_the_resistance_on_every_other_k_point_percent": -2.5}, "PBEsol": {"specific_resistance_fOhm_m2": 1.44, "conductance_per_fOhm_m2": 0.4459, "perfect_crystal's_ballistic_conductance_per_fOhm_m2": 1.25, "percent_of_channels_reflected": 64.3, "change_in_the_resistance_on_every_other_k_point_percent": -2.5}, "LAK": {"specific_resistance_fOhm_m2": 1.6, "conductance_per_fOhm_m2": 0.4072, "perfect_crystal's_ballistic_conductance_per_fOhm_m2": 1.17, "percent_of_channels_reflected": 65.3, "change_in_the_resistance_on_every_other_k_point_percent": -0.9}}, "range_across_methods_as_percent_of_their_mean": 10.7, "what_it_adds_to_a_via_of_10_by_10_nm_in_r²SCAN_ohm": 15.0}, "adhesion": {"TiN | upper Mo": {"work_of_adhesion_J_m2": {"r²SCAN": 2.69, "PBEsol": 2.96, "RPBE": 2.11}, "work_functions_of_the_parted_faces_in_r²SCAN_eV": {"lower half": 2.67, "upper half": 4.71}}}, "other_low_forms": [{"r²SCAN_energy_over_the_given_form_J_m2": 0.039, "atoms_added_to_the_lower_and_the_upper_lead's_perfect_face": [-2, -1], "r²SCAN_specific_resistance_fOhm_m2": 1.79}], "with_copper_for_comparison": {"Cu(111) | 2 atomic planes of TiN(001) | Cu(111)": {"specific_resistance_fOhm_m2": {"r²SCAN": 1.26, "PBEsol": 1.24, "LAK": 1.28}, "work_of_adhesion_J_m2": {"r²SCAN": 1.48, "PBEsol": 1.62, "RPBE": 0.89}}}, "bonds_and_charges_in_r²SCAN": {"lower Mo | TiN": {"spacing_of_the_two_first_layers_A": 2.14, "their_ranges_of_heights_A": [0.38, 0.76], "pairs_of_the_two_materials": {"Mo-N": {"shortest_A": 2.11, "within_2.59_A": {"per_nm2": 12.8, "mean_A": 2.21}}, "Mo-Ti": {"shortest_A": 2.53, "within_3.48_A": {"per_nm2": 46.9, "mean_A": 3.03}}}, "atoms_at_the_interface": {"lower Mo": {"Mo": {"atoms": 6, "mean_bader_charge_e": 0.07}}, "TiN": {"Ti": {"atoms": 5, "mean_bader_charge_e": 1.67}, "N": {"atoms": 5, "mean_bader_charge_e": -1.77}}}}, "TiN | upper Mo": {"spacing_of_the_two_first_layers_A": 2.14, "their_ranges_of_heights_A": [0.76, 0.38], "pairs_of_the_two_materials": {"N-Mo": {"shortest_A": 2.1, "within_2.59_A": {"per_nm2": 12.8, "mean_A": 2.21}}, "Ti-Mo": {"shortest_A": 2.53, "within_3.48_A": {"per_nm2": 46.9, "mean_A": 3.03}}}, "atoms_at_the_interface": {"TiN": {"Ti": {"atoms": 5, "mean_bader_charge_e": 1.67}, "N": {"atoms": 5, "mean_bader_charge_e": -1.77}}, "upper Mo": {"Mo": {"atoms": 6, "mean_bader_charge_e": 0.07}}}}, "the leads' deeper relaxed planes": {"lower Mo": {"Mo": {"atoms": 14, "mean_bader_charge_e": 0.01}}, "upper Mo": {"Mo": {"atoms": 14, "mean_bader_charge_e": 0.01}}}, "net_bader_charge_e_per_nm2": {"lower Mo": 1.0, "TiN": -2.0, "upper Mo": 1.0}}, "structure": {"about": "The relaxed slab. Its first 14 atoms and its next 14 are perfect crystal, which the lower and the upper lead continue.", "cell_A": [[4.344, 0.0, 0.0], [-2.172, 10.8041, 0.0], [0.0, 0.0, 38.0]], "atoms_A": [["Mo", 0.0, 3.152, 8.774], ["Mo", 2.172, 1.609, 8.774], ["Mo", 0.0, 0.065, 8.774], ["Mo", 0.0, 9.326, 8.774], ["Mo", 2.172, 7.782, 8.774], ["Mo", 0.0, 6.239, 8.774], ["Mo", 2.172, 4.695, 8.774], ["Mo", 0.0, 1.609, 6.5], ["Mo", 2.172, 0.065, 6.5], ["Mo", 2.172, 9.326, 6.5], ["Mo", 0.0, 7.782, 6.5], ["Mo", 2.172, 6.239, 6.5], ["Mo", 0.0, 4.695, 6.5], ["Mo", 2.172, 3.152, 6.5], ["Mo", 2.172, 1.886, 28.716], ["Mo", 0.0, 0.343, 28.716], ["Mo", 0.0, 9.604, 28.716], ["Mo", 2.172, 8.06, 28.716], ["Mo", 0.0, 6.517, 28.716], ["Mo", 2.172, 4.973, 28.716], ["Mo", 0.0, 3.43, 28.716], ["Mo", 2.172, 3.43, 30.99], ["Mo", 0.0, 1.886, 30.99], ["Mo", 2.172, 0.343, 30.99], ["Mo", 2.172, 9.604, 30.99], ["Mo", 0.0, 8.06, 30.99], ["Mo", 2.172, 6.517, 30.99], ["Mo", 0.0, 4.973, 30.99], ["Ti", 2.172, 8.494, 17.783], ["Ti", 2.172, 0.059, 17.329], ["Ti", 0.0, 2.386, 17.631], ["Ti", 2.172, 4.462, 17.897], ["Ti", 0.0, 6.48, 18.051], ["N", 0.0, 0.048, 17.288], ["N", 2.173, 2.327, 17.6], ["N", 0.0, 4.448, 17.828], ["N", 2.171, 6.492, 18.006], ["N", -0.001, 8.559, 17.713], ["Ti", 0.0, 0.102, 19.439], ["Ti", 2.172, 2.119, 19.593], ["Ti", -0.001, 4.195, 19.859], ["Ti", 2.172, 6.525, 20.16], ["Ti", 0.0, 8.892, 19.707], ["N", -0.001, 2.134, 19.662], ["N", 2.171, 4.255, 19.89], ["N", 0.0, 6.534, 20.202], ["N", 2.173, 8.826, 19.777], ["N", 2.172, 0.09, 19.483], ["Mo", 0.002, 7.822, 22.075], ["Mo", -0.002, 5.26, 22.153], ["Mo", 2.171, 3.69, 21.918], ["Mo", -0.001, 1.911, 21.786], ["Mo", 2.172, 0.282, 21.772], ["Mo", 2.172, 9.353, 21.827], ["Mo", -0.001, 9.62, 24.141], ["Mo", 2.171, 8.068, 24.203], ["Mo", 0.0, 6.529, 24.329], ["Mo", 2.172, 4.971, 24.232], ["Mo", 0.0, 3.415, 24.178], ["Mo", 2.171, 1.886, 24.079], ["Mo", 0.001, 0.334, 24.084], ["Mo", 2.172, 0.351, 26.403], ["Mo", 2.172, 9.612, 26.414], ["Mo", 0.0, 8.076, 26.48], ["Mo", 2.172, 6.521, 26.488], ["Mo", 0.0, 4.957, 26.492], ["Mo", 2.172, 3.421, 26.431], ["Mo", -0.001, 1.872, 26.403], ["Mo", 2.17, 9.564, 15.415], ["Mo", 0.002, 1.322, 15.337], ["Mo", 2.173, 2.891, 15.572], ["Mo", 0.001, 4.671, 15.704], ["Mo", 2.172, 6.3, 15.718], ["Mo", -0.001, 8.033, 15.663], ["Mo", 2.172, 7.766, 13.349], ["Mo", 0.001, 9.318, 13.286], ["Mo", 0.0, 0.053, 13.16], ["Mo", 2.171, 1.611, 13.258], ["Mo", 0.0, 3.167, 13.312], ["Mo", 2.172, 4.696, 13.411], ["Mo", -0.001, 6.248, 13.406], ["Mo", 2.171, 6.231, 11.087], ["Mo", 0.0, 7.774, 11.075], ["Mo", 2.172, 9.31, 11.01], ["Mo", 2.172, 0.061, 11.002], ["Mo", 0.0, 1.625, 10.998], ["Mo", 2.172, 3.161, 11.058], ["Mo", 0.001, 4.71, 11.087]]}, "run_times": ["r²SCAN relaxation of a bulk crystal, in our DFT code, 2 runs (1 to 2 atoms): 5 to 6 s each on 8 vCPUs (AMD EPYC).", "r²SCAN relaxation of the bulk crystals on their common plane lattice, in our DFT code (2 atoms): 32 s on 16 vCPUs (AMD EPYC).", "search for the stack's forms with the learned potentials PET-MAD-XS and PET-MAD, 2 runs (88 atoms): 640 to 761 s each on 16 vCPUs (AMD EPYC).", "r²SCAN relaxation of the stack, in our DFT code, 7 runs (86 to 90 atoms): 21 to 35 s each on one H200.", "r²SCAN single point of a strained bulk crystal, in our DFT code (1 atoms): 26 s on 16 vCPUs (AMD EPYC).", "r²SCAN single point, in our DFT code, 3 runs (54 to 88 atoms): 35 to 56 s each on one H200.", "r²SCAN relaxation of one of the parted halves, in our DFT code (54 atoms): 14 s on one H200.", "PBEsol relaxation of a bulk crystal, in our DFT code (1 atoms): 5 s on 8 vCPUs (AMD EPYC).", "PBEsol single point, in our DFT code, 2 runs (35 to 54 atoms): 313 to 480 s each on 16 vCPUs (AMD EPYC).", "RPBE relaxation of a bulk crystal, in our DFT code (1 atoms): 5 s on 8 vCPUs (AMD EPYC).", "RPBE single point, in our DFT code, 2 runs (54 to 88 atoms): 19 to 33 s each on one H200.", "r²SCAN relaxation of one of the parted halves, in our DFT code (35 atoms): 66 s on 16 vCPUs (AMD EPYC).", "r²SCAN single point, in our DFT code (35 atoms): 880 s on 16 vCPUs (AMD EPYC).", "RPBE single point, in our DFT code (35 atoms): 244 s on 16 vCPUs (AMD EPYC).", "PBEsol single point, in our DFT code (88 atoms): 30 s on one H200.", "PBEsol single point of a strained bulk crystal, in our DFT code (1 atoms): 15 s on 16 vCPUs (AMD EPYC).", "RPBE single point of a strained bulk crystal, in our DFT code (1 atoms): 14 s on 16 vCPUs (AMD EPYC).", "r²SCAN transmission in our DFT code, 2 runs (157 to 158 atoms): 70 to 77 s each on one H200.", "PBEsol transmission in our DFT code (158 atoms): 69 s on one H200.", "LAK transmission in our DFT code (158 atoms): 77 s on one H200."]}